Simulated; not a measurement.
{"formula": "Os3Al2Si3", "space_group": "P-1", "property": "refractive index and optical absorption", "method": {"name": "r²SCAN by independent particles, moved to HSE06's gap, without excitons, local fields, phonons or spin–orbit coupling", "program": "dft", "known_error": "In our tests on 54 crystals with direct gaps over 1.2 eV, it missed the refractive index measured below the gap by 3% on average, while Abbe numbers were about a quarter too high, and absorption near the edge was often only half the measured."}, "notes": ["If p, d or f levels of Os form a band edge, spin–orbit coupling mixes them, which can brighten a weak or forbidden transition, though not one that parity forbids, and can shrink the spread between polarisations.", "The onsets share the error of HSE06's gap. In our tests on 13 compounds of Ru, Rh or Os without moments, to which it gave under 2.3 eV, HSE06's gap was always wider than the measured one, by 0.35 eV on average.", "Coordinates of k are in the reciprocal axes of the conventional cell.", "The remaining notes are on the crystal's structure and ground state.", "In an intermetallic compound, boride, carbide or silicide of a transition metal, the gap in r²SCAN can be too wide as well as too narrow."], "structure": {"cell": {"a": 4.765, "b": 6.693, "c": 7.889, "alpha": 103.27, "beta": 106.27, "gamma": 100.35}, "sites": [["Os", "2i", 0.0417, 0.288, 0.4258], ["Os", "2i", 0.1408, 0.3205, 0.0591], ["Os", "2i", 0.367, 0.0244, 0.2341], ["Al", "2i", 0.0475, 0.6448, 0.2658], ["Al", "2i", 0.4262, 0.6736, 0.064], ["Si", "2i", 0.1956, 0.9767, 0.8901], ["Si", "2i", 0.2644, 0.0226, 0.521], ["Si", "2i", 0.4592, 0.585, 0.6474]], "relaxed_in": "r²SCAN", "starting_structure": "a guess, made by putting other elements into another crystal's structure, and relaxing or resizing it with learned potentials"}, "values": {"refractive_index_at_long_wavelengths": 3.98, "electronic_permittivity": 15.8, "refractive_index_at_589_nm": 4.57, "refractive_index_at_589_nm_by_polarisation": {"at 39° from c": 4.45, "at 29° from b": 4.44, "at 25° from a": 4.84}, "birefringence_at_long_wavelengths": 0.313, "birefringence_at_589_nm": 0.403, "abbe_number": null, "onset_of_direct_absorption_at_1_per_μm_eV": 1.19, "onset_above_band_gap_eV": 0.06, "onset_of_direct_absorption_at_10_per_μm_eV": 1.81, "direct_absorption_at_589_nm_per_μm": 14, "efficiency_of_an_ideal_solar_cell_0.5_μm_thick_by_direct_absorption_percent": 30.3}, "ground_state": {"method": "r²SCAN", "program": "dft", "energy_above_hull_meV_per_atom": 0, "magnetic_order": "none"}, "notes_on_the_results": {"notes": ["Every transition is moved up by 0.45 eV, which makes the least direct gap 1.13 eV, as in HSE06. That is also its band gap.", "The transition across r²SCAN's least direct gap, at the zone-boundary point k = (0, 0.5, 0), is weak: its Kane energy 2|p|²/m is 0.94 eV, as a mean over polarisations. The first transition at that point whose mean Kane energy is 1 eV or more lies 1.41 eV higher.", "Some polarisation reaches 1 per μm at 1.13 eV, and at 1.70 eV all of them do, a spread of 0.56 eV. The first polarisation lies at 35° from b and the last at 39° from a, 85° apart.", "Up to 8 eV, the mean ε₂, smoothed by 0.1 eV, has peaks of 14 at 3.4 eV and 17 at 6.9 eV.", "Light of 589 nm lies above the direct gap, so the index there is the real part of a complex one, which we haven't tested and which can change fast with the wavelength. The mean index doesn't rise from 656 nm to 486, where it is 4.54 and 4.25, so it has no Abbe number.", "Sunlight (AM1.5G) offers 43.5 mA/cm² above the band gap of 1.13 eV, of which a film 500 nm thick on a mirror, with no reflection at its front, absorbs 39.6. With only the radiative loss of a perfect absorber with that gap, a film's efficiency would be 30.3%."]}, "run_times": {"this_property": ["HSE06 single point with band energies (16 atoms, 72 k-points, bands at 8 k-points): 68 s on 16 vCPUs (Intel Xeon).", "r²SCAN single point with independent-particle optics (16 atoms, 160 k-points, 145 bands, k·p interpolation between the k-points): 43 s on 16 vCPUs (Intel Xeon).", "r²SCAN single point with independent-particle optics (16 atoms, 160 k-points, 1 k-point for the optics, 51 empty bands): 26 s on 16 vCPUs (Intel Xeon).", "Together these used 37 vCPU-minutes."]}}